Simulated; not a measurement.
{"material": "amorphous SiO₂/largely crystalline HfO₂ with an oxide layer of 75% Zr and 25% Na", "family": "dipole layers between amorphous silica and largely crystalline hafnia", "design": {"dopant": "Zr", "codopant": "Na", "share": 25}, "added_cations_1e14_per_cm2": {"Na": 1.81, "Zr": 5.44}, "method": "Learned potentials made this structure. NEP89 quenched the two films, and PET-MAD relaxed them, and then, with every mass set to 25 u, melted the middle of the stack at 5000 K, held it at 3200 K for 4.5 ps, cooled it to 1400 K in 9 ps and then to 100 K, and relaxed it. r²SCAN at 500 eV (PAW, Γ point, dipole correction) then relaxed it for up to 12 steps, towards 0.12 eV/Å. Atoms tagged 0 stayed where the potentials put them, and those tagged 2 moved as one body. The undoped stacks' and crystalline oxides' values were calculated beforehand in the DFT code, with the same PAW files. A threshold shift is the vacuum step of a blank, which is the same stack with a layer of HfO₂, less this stack's.", "check_against_measurements": "This method missed its check: for six elements, differences between mean shifts were 0.32 V off, where 0.25 was allowed and predicting no change gives 0.44. That supports a large change's direction, and not its size. The other quantities are unchecked. No measured shift was compared for Na. No measured shift was compared for Zr.", "limits": "There is no silicon channel, gate metal or fixed charge, and the layer was put at the interface by hand. The potentials have no explicit long-range electrostatics. PET-MAD's energies favour large dipoles more than r²SCAN's do, so it probably exaggerates differences between layers. The slab's free faces can set its gap. The melt's height is fixed by an assumed volume for each oxide, which the added thickness mostly repeats.", "note": "This is one small glass. Its step scatters from glass to glass by 0.6 to 1.2 V, depending on the layer, so only the mean of many is a prediction. A state's shares are as the DFT code divides it among the atoms, and another division would give other shares.", "zero_of_the_shifts": "The blank only adds HfO₂ to HfO₂, which should shift nothing, yet its vacuum step lies 0.26 ± 0.05 V from that of the stack with no layer, for an unknown cause. So the zero of these shifts is unsure by about that much, and those from the blank were mostly more negative than the measured ones.", "threshold_shift_of_all_cells_V": {"mean": -0.462, "standard_error": 0.076, "cells": 128, "mean_from_the_stack_with_no_layer": -0.198}, "r2SCAN": {"vacuum_step_hafnia_less_silica_eV": -0.751, "slab_gap_eV": 3.653, "highest_filled_state_shares": {"O": 0.94, "Si": 0.0, "Hf": 0.06, "Zr": 0.0, "Na": 0.0}, "lowest_empty_state_shares": {"O": 0.4, "Si": 0.0, "Hf": 0.42, "Zr": 0.18, "Na": 0.0}, "threshold_shift_V": -1.104, "largest_force_left_eV_per_angstrom": 0.092, "dopants": {"Na": {"effective_coordination_number": 3.35, "oxygen_bond_angstrom": 2.287, "share_of_its_oxygens_on_Si": 1.0, "share_of_its_oxygens_on_Hf": 0.0}, "Zr": {"effective_coordination_number": 5.04, "oxygen_bond_angstrom": 2.067, "share_of_its_oxygens_on_Si": 0.55, "share_of_its_oxygens_on_Hf": 0.52}}, "Si_O_Si_bridges": 38, "oxygens_on_one_Si": 20, "O_O_bonds": 0}, "structure_from_the_learned_potentials": {"cell_angstrom": [10.5, 10.5, 29.0], "elements": "O O O O O O O O O O Si O O Si O Si O Si Si Si O O Si O Si Si O O O O O O O O O Si Si Si Si O O O O Si Si Si Si O O O O O O Si O Si Si Si O Si Si O O O Si O O O O O O O Hf O O Hf O O O Hf Hf O Hf O Hf Hf Hf Hf O Hf O O Hf O O O Hf Hf Hf O O O O O O O O O O O O Hf Hf O Hf Hf O O O Hf O O Hf O O O O O Hf O O O O O O Hf O O Hf O O O O Hf O O O O O O Zr O O O Zr O O Zr O Zr Zr Zr Na O Na", "tags": "000000101001100110010111001110000001011111110011010100101011101010111111111211222211112211212122112222211112221211221211111121212122122122112222111111111111111111111", "positions_angstrom": [[5.554, 1.892, 6.264], [6.562, 4.452, 5.755], [10.26, 9.547, 7.701], [0.335, 1.472, 8.82], [4.855, 10.169, 7.628], [3.696, 0.195, 5.287], [8.158, 6.65, 10.952], [0.95, 10.071, 5.374], [1.674, 8.599, 12.312], [6.982, 8.707, 7.729], [5.445, 3.518, 6.558], [3.433, 7.406, 13.85], [4.969, 1.235, 11.254], [2.313, 3.588, 6.191], [0.058, 5.784, 7.966], [3.641, 6.896, 9.591], [10.346, 9.402, 14.774], [0.138, 5.9, 6.352], [1.889, 1.726, 8.423], [2.794, 7.391, 12.344], [4.656, 7.613, 8.533], [2.17, 6.993, 8.898], [10.048, 8.065, 15.744], [8.003, 4.072, 10.012], [2.177, 0.62, 5.747], [10.296, 10.442, 9.029], [6.423, 9.9, 15.015], [2.516, 0.597, 11.899], [9.887, 3.419, 14.098], [8.821, 9.131, 5.67], [3.919, 3.954, 6.1], [5.776, 3.847, 8.148], [0.394, 7.495, 6.002], [2.238, 0.575, 7.356], [6.264, 9.827, 5.488], [5.802, 10.319, 11.491], [7.304, 8.705, 6.115], [3.41, 1.691, 11.106], [0.852, 6.138, 9.32], [2.371, 5.811, 12.184], [8.87, 10.48, 9.668], [6.16, 5.516, 10.169], [3.706, 7.684, 11.013], [2.609, 4.702, 10.998], [7.601, 5.665, 6.198], [6.919, 4.729, 8.952], [9.943, 2.269, 15.194], [5.042, 9.431, 12.597], [7.612, 5.646, 7.82], [3.72, 5.307, 9.965], [9.173, 5.46, 5.751], [6.051, 2.635, 15.104], [2.057, 3.175, 7.739], [10.387, 9.056, 6.158], [0.963, 9.842, 10.066], [5.102, 0.3, 6.144], [5.862, 4.232, 15.325], [5.566, 8.991, 8.494], [1.217, 4.758, 10.124], [1.289, 10.055, 11.635], [7.433, 5.224, 11.172], [7.103, 7.134, 5.661], [7.451, 4.72, 12.652], [1.957, 2.213, 5.325], [9.605, 7.01, 11.633], [1.336, 4.87, 5.841], [5.9, 9.514, 10.014], [9.854, 2.983, 16.667], [3.059, 3.24, 11.545], [0.005, 7.143, 10.28], [3.007, 1.615, 9.554], [7.294, 0.18, 12.077], [4.679, 9.03, 14.52], [8.593, 1.676, 19.992], [8.53, 5.217, 18.098], [1.35, 7.161, 22.18], [4.949, 4.454, 19.792], [1.309, 9.456, 20.065], [8.35, 5.796, 23.656], [10.1, 4.496, 23.285], [4.852, 1.912, 22.183], [4.852, 5.793, 23.652], [9.941, 5.668, 19.589], [10.098, 7.46, 18.517], [1.47, 3.242, 17.287], [8.064, 8.022, 18.354], [6.598, 9.745, 23.282], [6.603, 4.5, 23.283], [8.501, 4.253, 20.28], [6.862, 5.237, 19.585], [6.598, 8.272, 21.89], [2.858, 4.031, 18.542], [1.349, 1.91, 22.184], [6.462, 6.734, 18.159], [1.349, 8.601, 23.705], [8.348, 0.543, 23.66], [6.852, 0.65, 19.187], [10.209, 0.189, 19.647], [10.098, 9.747, 23.283], [3.101, 3.022, 21.899], [10.1, 3.022, 21.897], [8.347, 8.602, 23.702], [4.853, 3.352, 23.71], [6.301, 9.328, 18.44], [8.23, 6.881, 20.112], [4.638, 7.128, 20.006], [1.433, 6.605, 19.992], [4.846, 0.543, 23.655], [10.1, 8.272, 21.893], [3.1, 8.273, 21.893], [5.588, 1.204, 17.525], [8.349, 7.16, 22.178], [3.279, 5.618, 19.652], [1.083, 8.155, 16.439], [4.849, 7.161, 22.178], [3.101, 4.496, 23.285], [8.731, 8.524, 16.558], [1.351, 5.792, 23.653], [8.484, 9.673, 19.492], [4.841, 7.962, 18.106], [0.698, 10.369, 17.826], [2.062, 4.612, 16.003], [1.498, 8.138, 18.508], [8.786, 1.167, 14.821], [8.351, 3.353, 23.71], [4.795, 4.999, 14.349], [10.097, 5.744, 21.698], [3.243, 10.119, 15.215], [8.35, 1.91, 22.185], [4.739, 1.479, 19.915], [1.349, 3.35, 23.713], [3.092, 0.494, 21.698], [9.811, 6.633, 15.115], [3.1, 5.745, 21.699], [10.096, 0.494, 21.7], [2.853, 0.509, 19.487], [4.85, 8.601, 23.706], [6.597, 0.495, 21.699], [8.746, 3.175, 18.444], [0.949, 1.654, 15.413], [1.347, 0.542, 23.657], [6.602, 5.744, 21.695], [6.603, 3.023, 21.896], [3.098, 9.748, 23.283], [2.844, 1.712, 17.75], [7.312, 4.905, 15.364], [1.244, 1.609, 20.028], [10.008, 5.817, 12.569], [0.263, 3.971, 18.778], [9.231, 8.387, 12.384], [6.869, 1.061, 15.963], [4.912, 4.454, 16.705], [3.06, 6.732, 17.897], [4.712, 7.634, 16.076], [4.676, 2.975, 18.283], [0.008, 0.299, 12.353], [8.116, 1.206, 17.614], [3.553, 5.876, 15.599], [6.728, 3.293, 18.576], [8.912, 10.124, 13.22], [8.914, 5.123, 14.139], [1.434, 10.259, 15.931], [8.243, 8.414, 9.565], [3.299, 9.354, 18.377], [8.402, 1.879, 10.603]]}, "structure_after_r2SCAN": {"cell_angstrom": [10.5, 10.5, 29.0], "elements": "O O O O O O O O O O Si O O Si O Si O Si Si Si O O Si O Si Si O O O O O O O O O Si Si Si Si O O O O Si Si Si Si O O O O O O Si O Si Si Si O Si Si O O O Si O O O O O O O Hf O O Hf O O O Hf Hf O Hf O Hf Hf Hf Hf O Hf O O Hf O O O Hf Hf Hf O O O O O O O O O O O O Hf Hf O Hf Hf O O O Hf O O Hf O O O O O Hf O O O O O O Hf O O Hf O O O O Hf O O O O O O Zr O O O Zr O O Zr O Zr Zr Zr Na O Na", "tags": "000000101001100110010111001110000001011111110011010100101011101010111111111211222211112211212122112222211112221211221211111121212122122122112222111111111111111111111", "positions_angstrom": [[5.554, 1.892, 6.264], [6.562, 4.452, 5.755], [10.26, 9.547, 7.701], [0.335, 1.472, 8.82], [4.855, 10.169, 7.628], [3.696, 0.195, 5.287], [8.182, 6.623, 10.946], [0.95, 10.071, 5.374], [1.686, 8.596, 12.314], [6.982, 8.707, 7.729], [5.445, 3.518, 6.558], [3.507, 7.394, 13.817], [4.964, 1.218, 11.26], [2.313, 3.588, 6.191], [0.058, 5.784, 7.966], [3.636, 6.902, 9.579], [10.49, 9.364, 14.714], [0.138, 5.9, 6.352], [1.889, 1.726, 8.423], [2.817, 7.397, 12.335], [4.656, 7.613, 8.533], [2.177, 6.99, 8.868], [10.221, 8.009, 15.644], [8.028, 4.057, 9.978], [2.177, 0.62, 5.747], [10.296, 10.442, 9.029], [6.653, 9.818, 14.859], [2.495, 0.604, 11.902], [10.036, 3.343, 13.979], [8.821, 9.131, 5.67], [3.919, 3.954, 6.1], [5.776, 3.847, 8.148], [0.394, 7.495, 6.002], [2.238, 0.575, 7.356], [6.264, 9.827, 5.488], [5.828, 10.323, 11.473], [7.304, 8.705, 6.115], [3.408, 1.686, 11.112], [0.864, 6.142, 9.308], [2.401, 5.816, 12.18], [8.876, 10.506, 9.672], [6.18, 5.492, 10.193], [3.698, 7.703, 10.991], [2.629, 4.706, 10.993], [7.601, 5.665, 6.198], [6.919, 4.729, 8.952], [10.105, 2.198, 15.082], [5.093, 9.39, 12.555], [7.612, 5.646, 7.82], [3.734, 5.317, 9.957], [9.173, 5.46, 5.751], [6.182, 2.556, 15.021], [2.057, 3.175, 7.739], [10.387, 9.056, 6.158], [0.973, 9.833, 10.052], [5.102, 0.3, 6.144], [5.98, 4.152, 15.243], [5.566, 8.991, 8.494], [1.239, 4.767, 10.116], [1.283, 10.045, 11.624], [7.48, 5.182, 11.16], [7.103, 7.134, 5.661], [7.543, 4.654, 12.633], [1.957, 2.213, 5.325], [9.634, 6.968, 11.612], [1.336, 4.87, 5.841], [5.918, 9.515, 10.002], [10.003, 2.903, 16.552], [3.077, 3.242, 11.539], [0.029, 7.153, 10.268], [2.997, 1.608, 9.562], [7.328, 0.162, 12.042], [4.85, 8.942, 14.478], [8.733, 1.539, 19.894], [8.703, 5.105, 18.005], [1.512, 7.009, 22.078], [5.107, 4.297, 19.702], [1.452, 9.31, 19.938], [8.512, 5.644, 23.554], [10.262, 4.344, 23.182], [5.014, 1.76, 22.081], [5.014, 5.641, 23.55], [10.111, 5.519, 19.49], [10.271, 7.314, 18.403], [1.625, 3.106, 17.204], [8.237, 7.876, 18.259], [6.76, 9.593, 23.18], [6.765, 4.348, 23.181], [8.653, 4.118, 20.169], [7.017, 5.108, 19.483], [6.76, 8.12, 21.788], [3.009, 3.873, 18.464], [1.511, 1.758, 22.082], [6.622, 6.603, 18.061], [1.511, 8.449, 23.603], [8.51, 0.391, 23.557], [7.007, 0.497, 19.1], [10.358, 0.067, 19.547], [10.26, 9.595, 23.181], [3.263, 2.87, 21.796], [10.262, 2.87, 21.794], [8.509, 8.45, 23.6], [5.015, 3.2, 23.607], [6.456, 9.197, 18.327], [8.399, 6.75, 20.01], [4.802, 6.979, 19.904], [1.606, 6.452, 19.885], [5.008, 0.391, 23.552], [10.262, 8.12, 21.791], [3.262, 8.121, 21.79], [5.743, 1.076, 17.432], [8.511, 7.008, 22.075], [3.455, 5.463, 19.557], [1.255, 8.091, 16.347], [5.011, 7.009, 22.076], [3.263, 4.344, 23.183], [8.893, 8.423, 16.471], [1.513, 5.64, 23.551], [8.642, 9.535, 19.383], [5.012, 7.833, 18.016], [0.84, 10.334, 17.731], [2.194, 4.503, 15.943], [1.666, 7.973, 18.419], [8.912, 1.124, 14.757], [8.513, 3.201, 23.607], [4.907, 4.93, 14.279], [10.259, 5.592, 21.595], [3.468, 10.068, 15.189], [8.512, 1.758, 22.082], [4.899, 1.329, 19.81], [1.511, 3.198, 23.61], [3.254, 0.342, 21.596], [9.992, 6.567, 15.017], [3.262, 5.593, 21.596], [10.258, 0.342, 21.597], [3.005, 0.37, 19.378], [5.011, 8.449, 23.604], [6.759, 0.343, 21.596], [8.89, 3.05, 18.34], [1.097, 1.56, 15.293], [1.509, 0.39, 23.555], [6.764, 5.593, 21.593], [6.765, 2.871, 21.793], [3.26, 9.596, 23.181], [2.996, 1.563, 17.627], [7.432, 4.834, 15.307], [1.413, 1.471, 19.93], [10.069, 5.74, 12.486], [0.417, 3.822, 18.692], [9.25, 8.317, 12.408], [7.013, 0.977, 15.877], [5.029, 4.349, 16.621], [3.238, 6.572, 17.781], [4.893, 7.529, 15.989], [4.837, 2.844, 18.175], [-0.025, 0.264, 12.316], [8.263, 1.086, 17.526], [3.659, 5.797, 15.54], [6.881, 3.21, 18.416], [8.907, 10.062, 13.229], [9.039, 5.043, 14.093], [1.633, 10.201, 15.877], [8.13, 8.501, 9.714], [3.446, 9.21, 18.274], [8.625, 1.93, 10.679]]}, "run_times": ["melt and quench of 2 cells with the learned potential PET-MAD, 64 runs (165 atoms): 2,110 to 6,546 s each on 4 vCPUs (AMD EPYC, Intel Xeon).", "r²SCAN relaxation, 128 runs (165 atoms): 109 to 1,124 s each on 16 vCPUs (AMD EPYC, Intel Xeon).", "HSE06 single point, 4 runs (165 atoms): 453 to 757 s each on 16 vCPUs (AMD EPYC)."]}